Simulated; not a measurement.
{"conductor": "TiN (rock salt)", "space_group": "Fm-3m (225)", "shape": "a free-standing (100) film", "atoms_in_the_bare_cut's_repeat": "Ti5N5", "cover_on_the_upper_face": "N", "nominal_thickness_nm_at_r²SCAN's_lattice": 1.06, "series": ["The (100) films of TiN (rock salt), with N on the upper face", "Covers on the 1.06 nm (100) film of TiN (rock salt)"], "about": "The ballistic conductance counts the channels that are open along the current, with the atoms at rest. It's the most that this perfect periodic structure could pass, with ideal contacts, and isn't a resistivity: a real line conducts far less once it's longer than a mean free path, and roughness can scatter its surface's states most.", "method": "Plane-wave PAW DFT in VASP, in r²SCAN, PBEsol and RPBE, at 450 eV, with the datasets N and Ti_pv, about 13 Å of vacuum and no dipole correction. The structure is r²SCAN's, and in PBEsol and RPBE it's scaled evenly to that method's own bulk volume, without being relaxed again. The self-consistent run, which gives the work function, has a Gaussian smearing of 0.06 eV, and k-points that span 60 Å or more. In its fixed potential we took the bands and their slopes at 1092 k-points in r²SCAN, on a mesh that is 3 times as fine near the Fermi level. Our own script then continued each level linearly across its cell of that mesh, found the chemical potential at 300 K, and averaged the number of open channels over the electrons' energies. The bulk's values are calculated likewise, along the same direction. The nominal thickness is that of a layer that holds the conductor's atoms at the bulk's mean volume for an atom. The adsorption energy is over the bare film and half of a molecule of N2, at 0 K and with no zero-point energy, so a negative one binds. 1 fΩ m² is 10⁻¹⁵ Ω m², and one quantum is 77.5 µS.", "structure_found_by": "It's a flat cut through the crystal. It keeps r²SCAN's bulk lattice along its plane, in the shortest repeat. PBEsol relaxed all its atoms, both as cut and from a shaken start with no symmetry. The shaken one ended no lower, to within 5 meV, so r²SCAN then relaxed the other. Longer repeats and other packings weren't searched, so it needn't be the lowest form, and a real film might reconstruct or break up. One N atom in each 2 of those repeats was then set on the upper face at 6 places in turn, and the whole film was shaken and relaxed in PBEsol. Those ended up to 2.25 eV apart, and r²SCAN relaxed the lowest, in any symmetry that it nearly had and that cost it no energy. Other coverages, other orders and starts beneath the face weren't tried. The cover has one atom in every 2 repeats of the bare film, or 5.6 per nm². It's perfectly ordered, so it changes the bands but scatters nothing. Its atoms lie 4.2 Å apart, in rows that are 4.2 Å apart and run at 45° to [011] and 0° to [001]. r²SCAN's relaxation has 0.1 eV of smearing, and k-points that span 40 Å or more. With those it also tried a start with parallel moments and one with mixed signs. No moment of 0.1 μB stayed that lowers the cell by 3 meV, so the final runs start with no spin.", "tests": "Our sums gave free electrons' exact conductance within 1% in one, two and three dimensions, but they can miscount at a node or a small gap, usually upwards, unless the mesh there is very fine. Several metals' bulk conductances are within about 1% of those that a second code, our DFT code, gave by another method, and CoSi's and CuAl2's within 3%. A finer mesh moved most tested bulks' by at most about 1%. In seven films, of Cu, Ru, Mo, NiAl, MoP, CoSi and NbAs, a cutoff of 600 eV, 5 Å more vacuum, denser k-points or a finer mesh for the bands moved r²SCAN's conductance by at most 1.1%, its excess energy by 0.4% and its work function by 0.03 eV (0.7%). ", "lab_check": "The conductance hasn't been checked against measurements. The work functions missed our check, on 24 clean faces of ten elements, in films of 1.5 nm or more, against Derry, Kern and Worth's recommended values (as arXiv:1902.07811 quotes them). On average r²SCAN's were 0.28 eV (5.9%) off, PBEsol's 0.20 eV (4.2%) and RPBE's 0.41 eV (8.7%), mostly too low, where our mark was 5%. Their changes between faces were 38 to 43% off, against a mark of 35%, though about 89% had the right sign.", "results": {"r²SCAN": {"ballistic_conductance_along": {"[011]": {"in_quanta_of_2e2_over_h_per_nm_of_width": 14.7, "per_area_of_the_cross_section_per_fOhm_m2": 1.07, "the_bulk's_per_fOhm_m2": 1.26, "over_the_bulk's": 0.854, "over_the_bare_film's": 0.839, "quanta_with_the_chemical_potential_shifted_by_eV": {"-0.2": 13.4, "-0.1": 14.2, "+0.1": 15.1, "+0.2": 15.2}, "conductivity_over_the_bulk's_if_all_states_had_one_lifetime": 0.722}, "[001]": {"in_quanta_of_2e2_over_h_per_nm_of_width": 13.5, "per_area_of_the_cross_section_per_fOhm_m2": 0.99, "the_bulk's_per_fOhm_m2": 1.13, "over_the_bulk's": 0.88, "over_the_bare_film's": 0.84, "quanta_with_the_chemical_potential_shifted_by_eV": {"-0.2": 12.5, "-0.1": 13.3, "+0.1": 13.8, "+0.2": 14.1}, "conductivity_over_the_bulk's_if_all_states_had_one_lifetime": 0.725}}, "density_of_states_at_the_chemical_potential_per_eV_and_atom_of_the_conductor": 0.375, "the_bulk's_density_of_states": 0.409, "mean_of_the_two_faces'_work_functions_eV": 3.64, "adsorption_energy_eV_per_atom": 1.17}, "PBEsol": {"lengths_scaled_by": 0.9933, "ballistic_conductance_along": {"[011]": {"in_quanta_of_2e2_over_h_per_nm_of_width": 14.8, "per_area_of_the_cross_section_per_fOhm_m2": 1.09, "the_bulk's_per_fOhm_m2": 1.27, "over_the_bulk's": 0.857, "over_the_bare_film's": 0.837, "quanta_with_the_chemical_potential_shifted_by_eV": {"-0.2": 13.4, "-0.1": 14.2, "+0.1": 15.2, "+0.2": 15.3}, "conductivity_over_the_bulk's_if_all_states_had_one_lifetime": 0.71}, "[001]": {"in_quanta_of_2e2_over_h_per_nm_of_width": 13.6, "per_area_of_the_cross_section_per_fOhm_m2": 1.0, "the_bulk's_per_fOhm_m2": 1.13, "over_the_bulk's": 0.883, "over_the_bare_film's": 0.837, "quanta_with_the_chemical_potential_shifted_by_eV": {"-0.2": 12.4, "-0.1": 13.2, "+0.1": 13.9, "+0.2": 14.1}, "conductivity_over_the_bulk's_if_all_states_had_one_lifetime": 0.715}}, "density_of_states_at_the_chemical_potential_per_eV_and_atom_of_the_conductor": 0.38, "the_bulk's_density_of_states": 0.404, "mean_of_the_two_faces'_work_functions_eV": 3.78, "adsorption_energy_eV_per_atom": 1.11}, "RPBE": {"lengths_scaled_by": 1.0095, "ballistic_conductance_along": {"[011]": {"in_quanta_of_2e2_over_h_per_nm_of_width": 14.5, "per_area_of_the_cross_section_per_fOhm_m2": 1.05, "the_bulk's_per_fOhm_m2": 1.23, "over_the_bulk's": 0.856, "over_the_bare_film's": 0.835, "quanta_with_the_chemical_potential_shifted_by_eV": {"-0.2": 13.1, "-0.1": 14.0, "+0.1": 14.9, "+0.2": 15.1}, "conductivity_over_the_bulk's_if_all_states_had_one_lifetime": 0.718}, "[001]": {"in_quanta_of_2e2_over_h_per_nm_of_width": 13.4, "per_area_of_the_cross_section_per_fOhm_m2": 0.97, "the_bulk's_per_fOhm_m2": 1.1, "over_the_bulk's": 0.883, "over_the_bare_film's": 0.836, "quanta_with_the_chemical_potential_shifted_by_eV": {"-0.2": 12.2, "-0.1": 13.1, "+0.1": 13.7, "+0.2": 13.9}, "conductivity_over_the_bulk's_if_all_states_had_one_lifetime": 0.722}}, "density_of_states_at_the_chemical_potential_per_eV_and_atom_of_the_conductor": 0.409, "the_bulk's_density_of_states": 0.44, "mean_of_the_two_faces'_work_functions_eV": 3.57, "adsorption_energy_eV_per_atom": 1.49}}, "agreement_on_the_conductance_per_area": {"[011]": {"range_across_methods_as_percent_of_their_mean": 3, "it_is": "below the bulk's in every method"}, "[001]": {"range_across_methods_as_percent_of_their_mean": 3, "it_is": "below the bulk's in every method"}}, "inside_the_film": {"about": "In r²SCAN. The shares of the conductance along [011] weigh each state by its projections on the atoms' spheres, which favour d orbitals.", "layers": 5, "spacings_of_the_top_layers_in_the_bulk_and_here_A": [[2.117, 2.113], [2.117, 2.125], [2.117, 2.113]], "the_cover": {"atoms_per_nm2": 5.6, "height_over_the_conductor's_highest_atom_A": 1.14, "bonds_within_1.25_times_its_shortest_A": {"N": [1.41]}, "percent_of_the_conductance": 0.8}, "percent_of_the_conductance_by_layer_from_the_top": [["Ti2N2", 13.1], ["Ti2N2", 20.8], ["Ti2N2", 21.2], ["Ti2N2", 23.4], ["Ti2N2", 20.7]]}, "structure_in_r²SCAN": {"repeat_A": [[2.9943, 2.9943, 0.0], [-2.9943, 2.9943, 0.0]], "currents'_directions": {"[011]": [1.0, 0.0, 0.0], "[001]": [0.707, 0.707, 0.0]}, "atoms_A": [["N", 1.463, 1.494, 7.481], ["Ti", -0.038, -0.007, 7.639], ["N", -0.039, -0.004, 9.634], ["Ti", 1.454, 1.494, 9.683], ["N", 1.462, 1.494, 11.78], ["Ti", -0.037, -0.004, 11.748], ["N", -0.038, -0.004, 13.9], ["Ti", 1.45, 1.494, 13.842], ["N", 1.6, 1.494, 16.007], ["Ti", 0.013, 0.046, 15.991], ["N", 1.459, 4.488, 7.467], ["Ti", -0.038, 2.994, 7.639], ["N", -0.039, 2.991, 9.634], ["Ti", 1.46, 4.488, 9.643], ["N", 1.458, 4.488, 11.771], ["Ti", -0.037, 2.992, 11.748], ["N", -0.038, 2.992, 13.9], ["Ti", 1.456, 4.488, 13.903], ["N", 1.379, 4.488, 16.007], ["Ti", 0.013, 2.941, 15.991], ["N", 0.77, 1.494, 17.148]]}, "notes_on_the_results": {"doubts": ["In r²SCAN the cover is unstable to its molecules at this coverage."]}, "run_times": ["r²SCAN relaxation of a bulk crystal, in VASP, 2 runs (2 atoms): 19 to 41 s each on 16 vCPUs (AMD EPYC).", "r²SCAN bands of a bulk crystal, in VASP (2 atoms): 343 s on 16 vCPUs (Intel Xeon).", "PBEsol relaxation of a bulk crystal, in VASP, 2 runs (2 atoms): 12 to 13 s each on 16 vCPUs (AMD EPYC, Intel Xeon).", "PBEsol bands of a bulk crystal, in VASP (2 atoms): 87 s on 16 vCPUs (Intel Xeon).", "RPBE relaxation of a bulk crystal, in VASP, 2 runs (2 atoms): 11 to 15 s each on 16 vCPUs (AMD EPYC, Intel Xeon).", "RPBE bands of a bulk crystal, in VASP (2 atoms): 105 s on 16 vCPUs (Intel Xeon).", "PBEsol relaxation of a film, in VASP, 9 runs (10 to 21 atoms): 119 to 3,235 s each on 16 vCPUs (AMD EPYC, Intel Xeon).", "r²SCAN relaxation of a film, in VASP, 2 runs (10 to 21 atoms): 548 to 1,314 s each on 16 vCPUs (AMD EPYC, Intel Xeon).", "r²SCAN single point of a film, in VASP, 5 runs (10 to 21 atoms): 178 to 1,516 s each on 16 vCPUs (AMD EPYC, Intel Xeon).", "r²SCAN bands of a film, in VASP, 2 runs (10 to 21 atoms): 3,534 to 11,986 s each on 16 vCPUs (AMD EPYC).", "r²SCAN single point of a bulk crystal, in VASP (2 atoms): 57 s on 16 vCPUs (Intel Xeon).", "PBEsol bands of a film, in VASP, 2 runs (10 to 21 atoms): 873 to 6,368 s each on 16 vCPUs (AMD EPYC, Intel Xeon).", "PBEsol single point of a bulk crystal, in VASP (2 atoms): 21 s on 16 vCPUs (Intel Xeon).", "RPBE bands of a film, in VASP, 2 runs (10 to 21 atoms): 1,130 to 7,002 s each on 16 vCPUs (AMD EPYC, Intel Xeon).", "RPBE single point of a bulk crystal, in VASP (2 atoms): 18 s on 16 vCPUs (Intel Xeon).", "r²SCAN relaxation of a molecule, in VASP, 2 runs (2 atoms): 21 to 35 s each on 16 vCPUs (AMD EPYC).", "r²SCAN single point of a molecule, in VASP (2 atoms): 20 s on 16 vCPUs (AMD EPYC).", "PBEsol single point of a film, in VASP (10 atoms): 108 s on 16 vCPUs (Intel Xeon).", "PBEsol relaxation of a molecule, in VASP, 2 runs (2 atoms): 8 to 25 s each on 16 vCPUs (AMD EPYC, Intel Xeon).", "PBEsol single point of a molecule, in VASP (2 atoms): 11 s on 16 vCPUs (AMD EPYC).", "RPBE single point of a film, in VASP (10 atoms): 168 s on 16 vCPUs (Intel Xeon).", "RPBE relaxation of a molecule, in VASP, 2 runs (2 atoms): 7 to 18 s each on 16 vCPUs (AMD EPYC, Intel Xeon).", "RPBE single point of a molecule, in VASP (2 atoms): 19 s on 16 vCPUs (AMD EPYC)."]}